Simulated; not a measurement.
{"formula": "Pt9CuSb2", "space_group": "P4/mmm", "property": "electric field gradients and quadrupole couplings", "method": {"name": "r²SCAN", "program": "our DFT code", "known_error": "In our tests on 74 crystals, 83 quadrupole couplings of various elements lay typically 10% from the measured ones, and within 25% four times in five, though small ones can be far off."}, "notes": ["The gradients are for atoms at rest. Vzz is the tensor's principal value of largest size. A coupling is the size of eQVzz/h, for the isotope's tabulated quadrupole moment Q (Stone, IAEA, INDC(NDS)-0833, 2021). A site's number counts its element's sites in the structure's order. The gradients are calculated with harder PAW data than usual, which can change the gradients at elements other than Pt by about a tenth.", "Spin–orbit coupling is left out, which can move the gradients at and beside Pt and Sb. In our tests it moved some heavy elements' by next to nothing, and Bi's in Bi₂Se₃ by over half."], "caution": "Some of these results are doubtful; see the notes after them.", "values": {"sites": {"Cu": {"Vzz_1e21_V_per_m2": 1.81, "asymmetry": 0.0, "isotope": "63Cu", "quadrupole_coupling_size_MHz": 9.62, "highest_NQR_line_MHz": 4.81}, "Sb": {"Vzz_1e21_V_per_m2": 0.8, "asymmetry": 0.0, "isotope": "121Sb", "quadrupole_coupling_size_MHz": 10.5, "highest_NQR_line_MHz": 3.15}}}, "structure": {"cell": {"a": 3.989, "c": 11.984}, "sites": [["Pt", "1a", 0, 0, 0], ["Pt", "2e", 0, 0.5, 0.5], ["Pt", "2g", 0, 0, 0.3349], ["Pt", "4i", 0, 0.5, 0.156], ["Cu", "1c", 0.5, 0.5, 0], ["Sb", "2h", 0.5, 0.5, 0.3151]], "relaxed_in": "r²SCAN", "starting_structure": "a calculated one from the Alexandria database"}, "ground_state": {"method": "r²SCAN", "program": "our DFT code", "energy_above_hull_meV_per_atom": 48, "magnetic_order": "none"}, "notes_on_the_results": {"notes": ["By Löwdin's projections, Pt2's d orbitals hold 9.08 electrons, and dxy + dx²−y² − (dxz + dyz)/2 − dz² is +0.06, with z along the axis of Vzz; Pt3's d orbitals hold 9.10 electrons, and dxy + dx²−y² − (dxz + dyz)/2 − dz² is −0.01, with z along the axis of Vzz; Pt4's d orbitals hold 9.05 electrons, and dxy + dx²−y² − (dxz + dyz)/2 − dz² is +0.04, with z along the axis of Vzz. These counts move charge from anions to cations, so they compare only between sites with like neighbours, and to about 0.03 electron. A positive imbalance makes Vzz more positive, but uneven p orbitals, which aren't counted, often outweigh it.", "The gradient at Pt1, Pt2, Pt3 and Pt4 is what is left of large parts that cancel. In our repeats of gradients over 0.3 × 10²¹ V/m² that passed our other checks, our DFT code's and VASP's sizes differed by over a quarter at 3 of 36 sites of Pd and 12 of 55 of Pt.", "At Cu and Sb, a coarser mesh of k-points may change the gradient by up to a quarter, or by 0.04 × 10²¹ V/m² where it is small."]}, "run_times": {"this_property": ["Our DFT code, r²SCAN single point with electric field gradients (12 atoms, 968 k-points, 800 eV cutoff): 70 s on 16 vCPUs (Intel Xeon).", "Our DFT code, r²SCAN single point with electric field gradients (12 atoms, 486 k-points, 800 eV cutoff): 64 s on 4 vCPUs (AMD EPYC).", "Our DFT code, r²SCAN single point (12 atoms, 486 k-points): 44 s on 4 vCPUs (AMD EPYC).", "Together these used 26 vCPU-minutes."]}}